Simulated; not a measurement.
{"material": "amorphous BScO₃ on GaN", "family": "amorphous insulators on GaN and silicon carbide", "design": {"channel": "GaN", "host": "B", "guest": "Sc", "share": 0.5, "nitrogen": 0}, "what": "one periodic stack of amorphous BScO₃ and GaN(0001), with two interfaces", "formula": "Ga120Sc25B25H18N120O84", "method": "Quenched from the melt with the learned potential PET-MAD, and partly relaxed in r²SCAN with the channel's inner planes held. The barriers use this stack's line-up, HSE06 edges for the channel, and dielectric-dependent PBE0 edges for the vibrating glass. The channel is two mirrored halves, whose backs are capped with hydrogen and face each other across a gap.", "check_against_measurements": {"summary": "Barriers for holes were compared with 18 photoemission values from three groups, mostly of simple oxides on GaN. A change of insulator within one group's values was 0.63 eV off, against 1.03 eV for predicting no change, but among the metal oxides alone it was hardly better than predicting no change. Barriers for electrons failed the same check (1.6 eV off, no better than no change), and oxynitrides, the interface's own dipole and the other properties are unchecked.", "properties": {"barrier for holes": {"bar": "missed, with an error in a change of 0.63 eV, where 0.5 was allowed and predicting no change gives 1.03", "least_change_taken_as_resolved": "0.65 eV"}}, "failed": {"barrier for electrons": "an error in a change of 1.63 eV, against a bar of 0.50 and 1.60 for predicting no change"}}, "known_limit": "Against 12 measured cases on GaN and SiC, ten of this method's conduction edges were within about 0.8 eV, as often high as low. MgO's was about 3 eV too low, and that of an oxide of Al and Ti 1.5 eV too high. So a change in the barrier for electrons between insulators was no better than predicting none.", "caveats": ["By our own rule, a cell is partly crystallised if its cations' strongest Bragg peak is over half a perfect crystal's. Glassy ones have 0.15 to 0.4 of it, and some lie between.", "The hybrid's gaps of these glasses can miss those of real films by about 2 eV either way. Silica's is 9.9 eV against a measured 8.9 (Afanas'ev and Stesmans, 2000), and MgO's barriers on GaN are 2.3 eV for holes and 0.1 for electrons, against a measured 1.2 and 2.8 (Supardan and colleagues, 2019)."], "quench_ps": 13.8, "partly_crystallised": false, "strongest_bragg_peak_of_the_cations": 0.144, "barriers_ev": {"electrons": 3.805, "holes": 0.531}, "r2scan_gap_at_one_k_point_ev": 1.697, "largest_force_left_ev_angstrom": 0.262, "structure_from_learned_potential": {"lattice_angstrom": [[9.567, 5.524, 0.0], [-9.567, 5.524, 0.0], [0.0, 0.0, 46.178]], "sites_fractional": [["Ga", 0.9968, 0.5007, 0.604], ["Ga", 0.1673, 0.8309, 0.6095], ["Ga", 0.9976, 0.9991, 0.6056], ["Ga", 0.1621, 0.337, 0.6087], ["Ga", 0.342, 0.6683, 0.609], ["Ga", 0.3196, 0.1579, 0.6056], ["Ga", 0.4993, 0.4898, 0.6101], ["Ga", 0.6653, 0.8425, 0.604], ["Ga", 0.4954, 0.0029, 0.6065], ["Ga", 0.6648, 0.3305, 0.6054], ["Ga", 0.8363, 0.6648, 0.6081], ["Ga", 0.8309, 0.1695, 0.608], ["N", 0.172, 0.6653, 0.5947], ["N", 0.3272, 0.9969, 0.5925], ["N", 0.1597, 0.1709, 0.5932], ["N", 0.3358, 0.4975, 0.5955], ["N", 0.4961, 0.8356, 0.5923], ["N", 0.4923, 0.3254, 0.5933], ["N", 0.6648, 0.6663, 0.5968], ["N", 0.8344, 0.0045, 0.5931], ["N", 0.6656, 0.1653, 0.5926], ["N", 0.8281, 0.4993, 0.5917], ["N", 0.0004, 0.8322, 0.5939], ["N", 0.9972, 0.3331, 0.5931], ["Ga", 0.1687, 0.6677, 0.5519], ["Ga", 0.3324, 0.9992, 0.551], ["Ga", 0.166, 0.168, 0.5511], ["Ga", 0.3337, 0.4995, 0.5524], ["Ga", 0.4983, 0.8335, 0.5506], ["Ga", 0.4987, 0.3323, 0.5512], ["Ga", 0.6663, 0.6654, 0.5522], ["Ga", 0.8341, 0.0015, 0.5508], ["Ga", 0.6667, 0.1662, 0.5509], ["Ga", 0.8324, 0.5, 0.5503], ["Ga", 0.0008, 0.8328, 0.5516], ["Ga", 0.9998, 0.3326, 0.5511], ["N", 0.0, 0.5, 0.5375], ["N", 0.1667, 0.8333, 0.5375], ["N", 0.0, 0.0, 0.5375], ["N", 0.1667, 0.3333, 0.5375], ["N", 0.3333, 0.6667, 0.5375], ["N", 0.3333, 0.1667, 0.5375], ["N", 0.5, 0.5, 0.5375], ["N", 0.6667, 0.8333, 0.5375], ["N", 0.5, 0.0, 0.5375], ["N", 0.6667, 0.3333, 0.5375], ["N", 0.8333, 0.6667, 0.5375], ["N", 0.8333, 0.1667, 0.5375], ["Ga", 0.0, 0.5, 0.4951], ["Ga", 0.1667, 0.8333, 0.4951], ["Ga", 0.0, 0.0, 0.4951], ["Ga", 0.1667, 0.3333, 0.4951], ["Ga", 0.3333, 0.6667, 0.4951], ["Ga", 0.3333, 0.1667, 0.4951], ["Ga", 0.5, 0.5, 0.4951], ["Ga", 0.6667, 0.8333, 0.4951], ["Ga", 0.5, 0.0, 0.4951], ["Ga", 0.6667, 0.3333, 0.4951], ["Ga", 0.8333, 0.6667, 0.4951], ["Ga", 0.8333, 0.1667, 0.4951], ["N", 0.1667, 0.6667, 0.4812], ["N", 0.3333, 1.0, 0.4812], ["N", 0.1667, 0.1667, 0.4812], ["N", 0.3333, 0.5, 0.4812], ["N", 0.5, 0.8333, 0.4812], ["N", 0.5, 0.3333, 0.4812], ["N", 0.6667, 0.6667, 0.4812], ["N", 0.8333, 1.0, 0.4812], ["N", 0.6667, 0.1667, 0.4812], ["N", 0.8333, 0.5, 0.4812], ["N", 0.0, 0.8333, 0.4812], ["N", 1.0, 0.3333, 0.4812], ["Ga", 0.1667, 0.6667, 0.4389], ["Ga", 0.3333, 1.0, 0.4389], ["Ga", 0.1667, 0.1667, 0.4389], ["Ga", 0.3333, 0.5, 0.4389], ["Ga", 0.5, 0.8333, 0.4389], ["Ga", 0.5, 0.3333, 0.4389], ["Ga", 0.6667, 0.6667, 0.4389], ["Ga", 0.8333, 1.0, 0.4389], ["Ga", 0.6667, 0.1667, 0.4389], ["Ga", 0.8333, 0.5, 0.4389], ["Ga", 0.0, 0.8333, 0.4389], ["Ga", 1.0, 0.3333, 0.4389], ["N", 0.0, 0.5, 0.425], ["N", 0.1667, 0.8333, 0.425], ["N", 0.0, 0.0, 0.425], ["N", 0.1667, 0.3333, 0.425], ["N", 0.3333, 0.6667, 0.425], ["N", 0.3333, 0.1667, 0.425], ["N", 0.5, 0.5, 0.425], ["N", 0.6667, 0.8333, 0.425], ["N", 0.5, 0.0, 0.425], ["N", 0.6667, 0.3333, 0.425], ["N", 0.8333, 0.6667, 0.425], ["N", 0.8333, 0.1667, 0.425], ["Ga", 0.0, 0.5, 0.3826], ["Ga", 0.1667, 0.8333, 0.3826], ["Ga", 0.0, 0.0, 0.3826], ["Ga", 0.1667, 0.3333, 0.3826], ["Ga", 0.3333, 0.6667, 0.3826], ["Ga", 0.3333, 0.1667, 0.3826], ["Ga", 0.5, 0.5, 0.3826], ["Ga", 0.6667, 0.8333, 0.3826], ["Ga", 0.5, 0.0, 0.3826], ["Ga", 0.6667, 0.3333, 0.3826], ["Ga", 0.8333, 0.6667, 0.3826], ["Ga", 0.8333, 0.1667, 0.3826], ["N", 0.1667, 0.6667, 0.3688], ["N", 0.3333, 1.0, 0.3688], ["N", 0.1667, 0.1667, 0.3688], ["N", 0.3333, 0.5, 0.3688], ["N", 0.5, 0.8333, 0.3688], ["N", 0.5, 0.3333, 0.3688], ["N", 0.6667, 0.6667, 0.3688], ["N", 0.8333, 1.0, 0.3688], ["N", 0.6667, 0.1667, 0.3688], ["N", 0.8333, 0.5, 0.3688], ["N", 0.0, 0.8333, 0.3688], ["N", 1.0, 0.3333, 0.3688], ["H", 0.3333, 1.0, 0.3467], ["H", 0.1667, 0.1667, 0.3467], ["H", 0.3333, 0.5, 0.3467], ["H", 0.5, 0.8333, 0.3467], ["H", 0.6667, 0.6667, 0.3467], ["H", 0.6667, 0.1667, 0.3467], ["H", 0.8333, 0.5, 0.3467], ["H", 0.0, 0.8333, 0.3467], ["H", 1.0, 0.3333, 0.3467], ["Ga", 0.003, 0.4989, 0.9991], ["Ga", 0.173, 0.834, 0.9992], ["Ga", 0.005, 0.9963, 0.0], ["Ga", 0.1653, 0.3253, 0.0003], ["Ga", 0.3323, 0.6617, 0.0079], ["Ga", 0.3368, 0.1596, 0.9999], ["Ga", 0.5031, 0.4978, 0.9998], ["Ga", 0.6699, 0.8338, 0.0025], ["Ga", 0.502, 0.9948, 0.9998], ["Ga", 0.6706, 0.3274, 0.9987], ["Ga", 0.831, 0.6656, 0.0], ["Ga", 0.836, 0.1672, 0.0004], ["N", 0.1672, 0.665, 0.0144], ["N", 0.3387, 0.9956, 0.0145], ["N", 0.1718, 0.1633, 0.0146], ["N", 0.3337, 0.4945, 0.0135], ["N", 0.5, 0.8292, 0.015], ["N", 0.5042, 0.3312, 0.0123], ["N", 0.6649, 0.665, 0.0148], ["N", 0.8383, 0.0009, 0.0136], ["N", 0.666, 0.1598, 0.0141], ["N", 0.835, 0.4986, 0.0126], ["N", 0.0029, 0.8281, 0.0141], ["N", 0.0027, 0.3331, 0.0143], ["Ga", 0.1645, 0.6667, 0.057], ["Ga", 0.3338, 0.9993, 0.0563], ["Ga", 0.1673, 0.1657, 0.0563], ["Ga", 0.3333, 0.4972, 0.0569], ["Ga", 0.5013, 0.8349, 0.0575], ["Ga", 0.5007, 0.3325, 0.0555], ["Ga", 0.6668, 0.6662, 0.0567], ["Ga", 0.8353, 0.0013, 0.0562], ["Ga", 0.6666, 0.166, 0.0562], ["Ga", 0.8336, 0.4998, 0.0555], ["Ga", 0.0004, 0.8328, 0.056], ["Ga", 0.0004, 0.3336, 0.0562], ["N", 0.0, 0.5, 0.0701], ["N", 0.1667, 0.8333, 0.0701], ["N", 0.0, 0.0, 0.0701], ["N", 0.1667, 0.3333, 0.0701], ["N", 0.3333, 0.6667, 0.0701], ["N", 0.3333, 0.1667, 0.0701], ["N", 0.5, 0.5, 0.0701], ["N", 0.6667, 0.8333, 0.0701], ["N", 0.5, 0.0, 0.0701], ["N", 0.6667, 0.3333, 0.0701], ["N", 0.8333, 0.6667, 0.0701], ["N", 0.8333, 0.1667, 0.0701], ["Ga", 0.0, 0.5, 0.1125], ["Ga", 0.1667, 0.8333, 0.1125], ["Ga", 0.0, 0.0, 0.1125], ["Ga", 0.1667, 0.3333, 0.1125], ["Ga", 0.3333, 0.6667, 0.1125], ["Ga", 0.3333, 0.1667, 0.1125], ["Ga", 0.5, 0.5, 0.1125], ["Ga", 0.6667, 0.8333, 0.1125], ["Ga", 0.5, 0.0, 0.1125], ["Ga", 0.6667, 0.3333, 0.1125], ["Ga", 0.8333, 0.6667, 0.1125], ["Ga", 0.8333, 0.1667, 0.1125], ["N", 0.1667, 0.6667, 0.1263], ["N", 0.3333, 1.0, 0.1263], ["N", 0.1667, 0.1667, 0.1263], ["N", 0.3333, 0.5, 0.1263], ["N", 0.5, 0.8333, 0.1263], ["N", 0.5, 0.3333, 0.1263], ["N", 0.6667, 0.6667, 0.1263], ["N", 0.8333, 1.0, 0.1263], ["N", 0.6667, 0.1667, 0.1263], ["N", 0.8333, 0.5, 0.1263], ["N", 0.0, 0.8333, 0.1263], ["N", 1.0, 0.3333, 0.1263], ["Ga", 0.1667, 0.6667, 0.1687], ["Ga", 0.3333, 1.0, 0.1687], ["Ga", 0.1667, 0.1667, 0.1687], ["Ga", 0.3333, 0.5, 0.1687], ["Ga", 0.5, 0.8333, 0.1687], ["Ga", 0.5, 0.3333, 0.1687], ["Ga", 0.6667, 0.6667, 0.1687], ["Ga", 0.8333, 1.0, 0.1687], ["Ga", 0.6667, 0.1667, 0.1687], ["Ga", 0.8333, 0.5, 0.1687], ["Ga", 0.0, 0.8333, 0.1687], ["Ga", 1.0, 0.3333, 0.1687], ["N", 0.0, 0.5, 0.1826], ["N", 0.1667, 0.8333, 0.1826], ["N", 0.0, 0.0, 0.1826], ["N", 0.1667, 0.3333, 0.1826], ["N", 0.3333, 0.6667, 0.1826], ["N", 0.3333, 0.1667, 0.1826], ["N", 0.5, 0.5, 0.1826], ["N", 0.6667, 0.8333, 0.1826], ["N", 0.5, 0.0, 0.1826], ["N", 0.6667, 0.3333, 0.1826], ["N", 0.8333, 0.6667, 0.1826], ["N", 0.8333, 0.1667, 0.1826], ["Ga", 0.0, 0.5, 0.225], ["Ga", 0.1667, 0.8333, 0.225], ["Ga", 0.0, 0.0, 0.225], ["Ga", 0.1667, 0.3333, 0.225], ["Ga", 0.3333, 0.6667, 0.225], ["Ga", 0.3333, 0.1667, 0.225], ["Ga", 0.5, 0.5, 0.225], ["Ga", 0.6667, 0.8333, 0.225], ["Ga", 0.5, 0.0, 0.225], ["Ga", 0.6667, 0.3333, 0.225], ["Ga", 0.8333, 0.6667, 0.225], ["Ga", 0.8333, 0.1667, 0.225], ["N", 0.1667, 0.6667, 0.2388], ["N", 0.3333, 1.0, 0.2388], ["N", 0.1667, 0.1667, 0.2388], ["N", 0.3333, 0.5, 0.2388], ["N", 0.5, 0.8333, 0.2388], ["N", 0.5, 0.3333, 0.2388], ["N", 0.6667, 0.6667, 0.2388], ["N", 0.8333, 1.0, 0.2388], ["N", 0.6667, 0.1667, 0.2388], ["N", 0.8333, 0.5, 0.2388], ["N", 0.0, 0.8333, 0.2388], ["N", 1.0, 0.3333, 0.2388], ["H", 0.3333, 1.0, 0.2609], ["H", 0.1667, 0.1667, 0.2609], ["H", 0.3333, 0.5, 0.2609], ["H", 0.5, 0.8333, 0.2609], ["H", 0.6667, 0.6667, 0.2609], ["H", 0.6667, 0.1667, 0.2609], ["H", 0.8333, 0.5, 0.2609], ["H", 0.0, 0.8333, 0.2609], ["H", 1.0, 0.3333, 0.2609], ["O", 0.419, 0.9297, 0.896], ["Sc", 0.3696, 0.5345, 0.8773], ["Sc", 0.0031, 0.7041, 0.7156], ["O", 0.0262, 0.9888, 0.9612], ["O", 0.502, 0.4254, 0.6493], ["O", 0.1868, 0.831, 0.9598], ["O", 0.6436, 0.4196, 0.9036], ["O", 0.4178, 0.3408, 0.926], ["O", 0.9626, 0.4315, 0.8585], ["O", 0.4205, 0.6705, 0.6465], ["O", 0.5161, 0.5349, 0.9606], ["O", 0.6513, 0.8854, 0.6439], ["Sc", 0.9235, 0.3423, 0.6746], ["O", 0.4863, 0.0213, 0.6455], ["Sc", 0.4814, 0.5256, 0.6905], ["O", 0.8006, 0.1468, 0.7917], ["O", 0.6951, 0.5337, 0.7661], ["Sc", 0.8116, 0.2271, 0.8335], ["O", 0.502, 0.9585, 0.9589], ["Sc", 0.4876, 0.7309, 0.7603], ["B", 0.5571, 0.7512, 0.6537], ["O", 0.8672, 0.6566, 0.6478], ["O", 0.4927, 0.809, 0.806], ["Sc", 0.7569, 0.7237, 0.7502], ["O", 0.0516, 0.2844, 0.6956], ["Sc", 0.5157, 0.1122, 0.8657], ["O", 0.6541, 0.8562, 0.9627], ["B", 0.068, 0.4135, 0.8493], ["Sc", 0.6416, 0.0517, 0.6726], ["B", 0.7834, 0.2765, 0.9471], ["O", 0.1828, 0.0879, 0.8044], ["Sc", 0.3511, 0.5952, 0.8162], ["Sc", 0.8317, 0.4485, 0.8874], ["O", 0.0811, 0.1978, 0.9083], ["O", 0.4826, 0.337, 0.7964], ["B", 0.0671, 0.9246, 0.7585], ["Sc", 0.9972, 0.8862, 0.8795], ["O", 0.1329, 0.0435, 0.6882], ["O", 0.454, 0.9478, 0.698], ["O", 0.0452, 0.4994, 0.9606], ["O", 0.3711, 0.2166, 0.7278], ["Sc", 0.1726, 0.1954, 0.7218], ["O", 0.9926, 0.9932, 0.6465], ["O", 0.6797, 0.0625, 0.7366], ["O", 0.0156, 0.5948, 0.7468], ["O", 0.6236, 0.7001, 0.6704], ["O", 0.1361, 0.5116, 0.9155], ["O", 0.7059, 0.2625, 0.8654], ["B", 0.8632, 0.6806, 0.8436], ["O", 0.7532, 0.233, 0.7002], ["O", 0.2081, 0.5139, 0.8493], ["O", 0.0212, 0.2769, 0.8392], ["B", 0.5967, 0.9132, 0.8233], ["O", 0.2567, 0.3683, 0.7494], ["O", 0.4674, 0.2274, 0.6795], ["Sc", 0.341, 0.989, 0.931], ["B", 0.1353, 0.1982, 0.8814], ["O", 0.4651, 0.1739, 0.9059], ["O", 0.9284, 0.6774, 0.8679], ["Sc", 0.1833, 0.1447, 0.9399], ["O", 0.8157, 0.1805, 0.6477], ["O", 0.7921, 0.573, 0.8252], ["O", 0.2855, 0.3619, 0.6868], ["Sc", 0.8281, 0.8561, 0.6778], ["O", 0.2212, 0.3863, 0.7996], ["B", 0.0641, 0.5579, 0.9321], ["O", 0.2186, 0.8402, 0.7111], ["B", 0.2423, 0.439, 0.7721], ["O", 0.9937, 0.6209, 0.9224], ["O", 0.182, 0.8267, 0.6484], ["O", 0.8155, 0.6948, 0.9615], ["O", 0.8469, 0.7532, 0.7085], ["O", 0.3333, 0.1244, 0.9611], ["O", 0.8416, 0.2013, 0.9608], ["B", 0.1253, 0.0515, 0.6592], ["O", 0.8413, 0.3188, 0.9202], ["O", 0.1549, 0.9625, 0.9125], ["Sc", 0.6908, 0.728, 0.9334], ["B", 0.4456, 0.2149, 0.8109], ["Sc", 0.1857, 0.719, 0.7686], ["B", 0.161, 0.3373, 0.6759], ["B", 0.2574, 0.0413, 0.7899], ["O", 0.739, 0.7578, 0.7962], ["O", 0.5615, 0.4194, 0.7106], ["O", 0.075, 0.0827, 0.8637], ["O", 0.3969, 0.0942, 0.7937], ["O", 0.4787, 0.5697, 0.7838], ["O", 0.379, 0.8181, 0.7427], ["Sc", 0.0053, 0.8016, 0.9402], ["B", 0.7119, 0.9656, 0.7271], ["O", 0.2481, 0.1037, 0.6435], ["O", 0.1918, 0.9344, 0.7696], ["O", 0.7187, 0.9085, 0.8308], ["O", 0.4756, 0.5534, 0.8414], ["O", 0.0765, 0.6637, 0.8022], ["Sc", 0.6024, 0.5393, 0.8109], ["B", 0.7732, 0.8301, 0.8209], ["O", 0.7986, 0.295, 0.751], ["O", 0.6898, 0.8648, 0.7464], ["O", 0.5931, 0.0227, 0.8361], ["O", 0.9217, 0.5447, 0.6874], ["B", 0.5432, 0.3299, 0.6573], ["B", 0.4653, 0.2815, 0.7064], ["Sc", 0.4836, 0.4248, 0.7539], ["O", 0.5175, 0.6095, 0.7299], ["O", 0.862, 0.8204, 0.9108], ["B", 0.8055, 0.2585, 0.7801], ["O", 0.693, 0.3082, 0.96], ["O", 0.8629, 0.8108, 0.8405], ["O", 0.2641, 0.5774, 0.7712], ["B", 0.4748, 0.4792, 0.9334], ["O", 0.65, 0.3246, 0.6451], ["O", 0.4425, 0.2046, 0.8399], ["B", 0.3534, 0.8681, 0.718], ["Sc", 0.313, 0.9791, 0.6719], ["Sc", 0.8916, 0.5566, 0.7852], ["O", 0.1606, 0.2979, 0.9612], ["Sc", 0.1767, 0.2305, 0.8284], ["B", 0.7457, 0.2005, 0.7291], ["O", 0.8228, 0.3615, 0.7999], ["O", 0.438, 0.7388, 0.8765], ["O", 0.1316, 0.3585, 0.6481], ["O", 0.7547, 0.9694, 0.6988], ["O", 0.9614, 0.4961, 0.6428], ["B", 0.5711, 0.8954, 0.9472], ["B", 0.4677, 0.8381, 0.8957], ["B", 0.9157, 0.5735, 0.6588], ["Sc", 0.0306, 0.3209, 0.9331], ["O", 0.9598, 0.7893, 0.7584], ["B", 0.518, 0.3135, 0.911], ["O", 0.252, 0.3122, 0.871], ["O", 0.5071, 0.5777, 0.9125], ["O", 0.0631, 0.0339, 0.7472], ["O", 0.5629, 0.8533, 0.919]]}, "structure_after_r2scan": {"lattice_angstrom": [[9.567, 5.524, 0.0], [-9.567, 5.524, 0.0], [0.0, 0.0, 46.178]], "sites_fractional": [["Ga", 0.0005, 0.5017, 0.6037], ["Ga", 0.1722, 0.8324, 0.6107], ["Ga", 0.0019, 0.0013, 0.6059], ["Ga", 0.1668, 0.3388, 0.6092], ["Ga", 0.3474, 0.6701, 0.6093], ["Ga", 0.3232, 0.159, 0.6059], ["Ga", 0.5035, 0.4913, 0.6107], ["Ga", 0.6697, 0.8438, 0.6042], ["Ga", 0.4996, 0.0039, 0.6063], ["Ga", 0.6683, 0.3317, 0.6056], ["Ga", 0.8407, 0.6662, 0.6082], ["Ga", 0.8364, 0.1724, 0.6077], ["N", 0.1761, 0.6675, 0.595], ["N", 0.3305, 0.9977, 0.5927], ["N", 0.1637, 0.1725, 0.5934], ["N", 0.34, 0.4991, 0.5957], ["N", 0.5005, 0.837, 0.5923], ["N", 0.4956, 0.3265, 0.5936], ["N", 0.6689, 0.6676, 0.5968], ["N", 0.8387, 0.0063, 0.593], ["N", 0.6698, 0.1671, 0.5925], ["N", 0.8313, 0.5005, 0.5917], ["N", 0.0052, 0.8344, 0.5942], ["N", 0.0029, 0.3355, 0.593], ["Ga", 0.1696, 0.6685, 0.5522], ["Ga", 0.3325, 0.9991, 0.5513], ["Ga", 0.1664, 0.1683, 0.5513], ["Ga", 0.3343, 0.4997, 0.5526], ["Ga", 0.4987, 0.8336, 0.5508], ["Ga", 0.499, 0.3324, 0.5515], ["Ga", 0.6668, 0.6655, 0.5525], ["Ga", 0.8347, 0.0019, 0.5509], ["Ga", 0.6671, 0.1665, 0.551], ["Ga", 0.8325, 0.5001, 0.5504], ["Ga", 0.0014, 0.8331, 0.5519], ["Ga", 0.0006, 0.3329, 0.5512], ["N", 0.0, 0.5, 0.5375], ["N", 0.1667, 0.8333, 0.5375], ["N", 0.0, 0.0, 0.5375], ["N", 0.1667, 0.3333, 0.5375], ["N", 0.3333, 0.6667, 0.5375], ["N", 0.3333, 0.1667, 0.5375], ["N", 0.5, 0.5, 0.5375], ["N", 0.6667, 0.8333, 0.5375], ["N", 0.5, 0.0, 0.5375], ["N", 0.6667, 0.3333, 0.5375], ["N", 0.8333, 0.6667, 0.5375], ["N", 0.8333, 0.1667, 0.5375], ["Ga", 0.0, 0.5, 0.4951], ["Ga", 0.1667, 0.8333, 0.4951], ["Ga", 0.0, 0.0, 0.4951], ["Ga", 0.1667, 0.3333, 0.4951], ["Ga", 0.3333, 0.6667, 0.4951], ["Ga", 0.3333, 0.1667, 0.4951], ["Ga", 0.5, 0.5, 0.4951], ["Ga", 0.6667, 0.8333, 0.4951], ["Ga", 0.5, 0.0, 0.4951], ["Ga", 0.6667, 0.3333, 0.4951], ["Ga", 0.8333, 0.6667, 0.4951], ["Ga", 0.8333, 0.1667, 0.4951], ["N", 0.1667, 0.6667, 0.4812], ["N", 0.3333, 1.0, 0.4812], ["N", 0.1667, 0.1667, 0.4812], ["N", 0.3333, 0.5, 0.4812], ["N", 0.5, 0.8333, 0.4812], ["N", 0.5, 0.3333, 0.4812], ["N", 0.6667, 0.6667, 0.4812], ["N", 0.8333, 1.0, 0.4812], ["N", 0.6667, 0.1667, 0.4812], ["N", 0.8333, 0.5, 0.4812], ["N", 0.0, 0.8333, 0.4812], ["N", 1.0, 0.3333, 0.4812], ["Ga", 0.1667, 0.6667, 0.4389], ["Ga", 0.3333, 1.0, 0.4389], ["Ga", 0.1667, 0.1667, 0.4389], ["Ga", 0.3333, 0.5, 0.4389], ["Ga", 0.5, 0.8333, 0.4389], ["Ga", 0.5, 0.3333, 0.4389], ["Ga", 0.6667, 0.6667, 0.4389], ["Ga", 0.8333, 1.0, 0.4389], ["Ga", 0.6667, 0.1667, 0.4389], ["Ga", 0.8333, 0.5, 0.4389], ["Ga", 0.0, 0.8333, 0.4389], ["Ga", 1.0, 0.3333, 0.4389], ["N", 0.0, 0.5, 0.425], ["N", 0.1667, 0.8333, 0.425], ["N", 0.0, 0.0, 0.425], ["N", 0.1667, 0.3333, 0.425], ["N", 0.3333, 0.6667, 0.425], ["N", 0.3333, 0.1667, 0.425], ["N", 0.5, 0.5, 0.425], ["N", 0.6667, 0.8333, 0.425], ["N", 0.5, 0.0, 0.425], ["N", 0.6667, 0.3333, 0.425], ["N", 0.8333, 0.6667, 0.425], ["N", 0.8333, 0.1667, 0.425], ["Ga", 0.0, 0.5, 0.3826], ["Ga", 0.1667, 0.8333, 0.3826], ["Ga", 0.0, 0.0, 0.3826], ["Ga", 0.1667, 0.3333, 0.3826], ["Ga", 0.3333, 0.6667, 0.3826], ["Ga", 0.3333, 0.1667, 0.3826], ["Ga", 0.5, 0.5, 0.3826], ["Ga", 0.6667, 0.8333, 0.3826], ["Ga", 0.5, 0.0, 0.3826], ["Ga", 0.6667, 0.3333, 0.3826], ["Ga", 0.8333, 0.6667, 0.3826], ["Ga", 0.8333, 0.1667, 0.3826], ["N", 0.1667, 0.6667, 0.3688], ["N", 0.3333, 1.0, 0.3688], ["N", 0.1667, 0.1667, 0.3688], ["N", 0.3333, 0.5, 0.3688], ["N", 0.5, 0.8333, 0.3688], ["N", 0.5, 0.3333, 0.3688], ["N", 0.6667, 0.6667, 0.3688], ["N", 0.8333, 1.0, 0.3688], ["N", 0.6667, 0.1667, 0.3688], ["N", 0.8333, 0.5, 0.3688], ["N", 0.0, 0.8333, 0.3688], ["N", 1.0, 0.3333, 0.3688], ["H", 0.3333, 1.0, 0.3467], ["H", 0.1667, 0.1667, 0.3467], ["H", 0.3333, 0.5, 0.3467], ["H", 0.5, 0.8333, 0.3467], ["H", 0.6667, 0.6667, 0.3467], ["H", 0.6667, 0.1667, 0.3467], ["H", 0.8333, 0.5, 0.3467], ["H", 0.0, 0.8333, 0.3467], ["H", 1.0, 0.3333, 0.3467], ["Ga", 0.9988, 0.5005, 0.9995], ["Ga", 0.1683, 0.8347, 0.9982], ["Ga", 0.0016, 0.9977, 0.9996], ["Ga", 0.1618, 0.3269, 0.0004], ["Ga", 0.3306, 0.6632, 0.0074], ["Ga", 0.3327, 0.1611, 0.9998], ["Ga", 0.5001, 0.4998, 0.9998], ["Ga", 0.6671, 0.8351, 0.0023], ["Ga", 0.4988, 0.9963, 0.0], ["Ga", 0.6667, 0.3281, 0.9991], ["Ga", 0.8273, 0.6679, 0.9994], ["Ga", 0.8327, 0.1678, 0.0009], ["N", 0.1653, 0.6667, 0.014], ["N", 0.3348, 0.9961, 0.0142], ["N", 0.1682, 0.1646, 0.0146], ["N", 0.3307, 0.4956, 0.0139], ["N", 0.4976, 0.8307, 0.0152], ["N", 0.501, 0.3328, 0.0125], ["N", 0.6619, 0.6664, 0.0149], ["N", 0.8356, 0.0017, 0.0138], ["N", 0.6632, 0.1608, 0.0146], ["N", 0.831, 0.5004, 0.0127], ["N", 0.9999, 0.8297, 0.0138], ["N", 0.9995, 0.3349, 0.0144], ["Ga", 0.1644, 0.6672, 0.0566], ["Ga", 0.3333, 0.9992, 0.056], ["Ga", 0.1668, 0.1658, 0.0561], ["Ga", 0.333, 0.4974, 0.0568], ["Ga", 0.501, 0.8349, 0.0574], ["Ga", 0.5002, 0.3328, 0.0554], ["Ga", 0.6666, 0.6665, 0.0565], ["Ga", 0.835, 0.0012, 0.0561], ["Ga", 0.6661, 0.166, 0.0563], ["Ga", 0.8328, 0.5004, 0.0554], ["Ga", 0.0001, 0.8329, 0.0556], ["Ga", 0.0001, 0.3337, 0.0562], ["N", 0.0, 0.5, 0.0701], ["N", 0.1667, 0.8333, 0.0701], ["N", 0.0, 0.0, 0.0701], ["N", 0.1667, 0.3333, 0.0701], ["N", 0.3333, 0.6667, 0.0701], ["N", 0.3333, 0.1667, 0.0701], ["N", 0.5, 0.5, 0.0701], ["N", 0.6667, 0.8333, 0.0701], ["N", 0.5, 0.0, 0.0701], ["N", 0.6667, 0.3333, 0.0701], ["N", 0.8333, 0.6667, 0.0701], ["N", 0.8333, 0.1667, 0.0701], ["Ga", 0.0, 0.5, 0.1125], ["Ga", 0.1667, 0.8333, 0.1125], ["Ga", 0.0, 0.0, 0.1125], ["Ga", 0.1667, 0.3333, 0.1125], ["Ga", 0.3333, 0.6667, 0.1125], ["Ga", 0.3333, 0.1667, 0.1125], ["Ga", 0.5, 0.5, 0.1125], ["Ga", 0.6667, 0.8333, 0.1125], ["Ga", 0.5, 0.0, 0.1125], ["Ga", 0.6667, 0.3333, 0.1125], ["Ga", 0.8333, 0.6667, 0.1125], ["Ga", 0.8333, 0.1667, 0.1125], ["N", 0.1667, 0.6667, 0.1263], ["N", 0.3333, 1.0, 0.1263], ["N", 0.1667, 0.1667, 0.1263], ["N", 0.3333, 0.5, 0.1263], ["N", 0.5, 0.8333, 0.1263], ["N", 0.5, 0.3333, 0.1263], ["N", 0.6667, 0.6667, 0.1263], ["N", 0.8333, 1.0, 0.1263], ["N", 0.6667, 0.1667, 0.1263], ["N", 0.8333, 0.5, 0.1263], ["N", 0.0, 0.8333, 0.1263], ["N", 1.0, 0.3333, 0.1263], ["Ga", 0.1667, 0.6667, 0.1687], ["Ga", 0.3333, 1.0, 0.1687], ["Ga", 0.1667, 0.1667, 0.1687], ["Ga", 0.3333, 0.5, 0.1687], ["Ga", 0.5, 0.8333, 0.1687], ["Ga", 0.5, 0.3333, 0.1687], ["Ga", 0.6667, 0.6667, 0.1687], ["Ga", 0.8333, 1.0, 0.1687], ["Ga", 0.6667, 0.1667, 0.1687], ["Ga", 0.8333, 0.5, 0.1687], ["Ga", 0.0, 0.8333, 0.1687], ["Ga", 1.0, 0.3333, 0.1687], ["N", 0.0, 0.5, 0.1826], ["N", 0.1667, 0.8333, 0.1826], ["N", 0.0, 0.0, 0.1826], ["N", 0.1667, 0.3333, 0.1826], ["N", 0.3333, 0.6667, 0.1826], ["N", 0.3333, 0.1667, 0.1826], ["N", 0.5, 0.5, 0.1826], ["N", 0.6667, 0.8333, 0.1826], ["N", 0.5, 0.0, 0.1826], ["N", 0.6667, 0.3333, 0.1826], ["N", 0.8333, 0.6667, 0.1826], ["N", 0.8333, 0.1667, 0.1826], ["Ga", 0.0, 0.5, 0.225], ["Ga", 0.1667, 0.8333, 0.225], ["Ga", 0.0, 0.0, 0.225], ["Ga", 0.1667, 0.3333, 0.225], ["Ga", 0.3333, 0.6667, 0.225], ["Ga", 0.3333, 0.1667, 0.225], ["Ga", 0.5, 0.5, 0.225], ["Ga", 0.6667, 0.8333, 0.225], ["Ga", 0.5, 0.0, 0.225], ["Ga", 0.6667, 0.3333, 0.225], ["Ga", 0.8333, 0.6667, 0.225], ["Ga", 0.8333, 0.1667, 0.225], ["N", 0.1667, 0.6667, 0.2388], ["N", 0.3333, 1.0, 0.2388], ["N", 0.1667, 0.1667, 0.2388], ["N", 0.3333, 0.5, 0.2388], ["N", 0.5, 0.8333, 0.2388], ["N", 0.5, 0.3333, 0.2388], ["N", 0.6667, 0.6667, 0.2388], ["N", 0.8333, 1.0, 0.2388], ["N", 0.6667, 0.1667, 0.2388], ["N", 0.8333, 0.5, 0.2388], ["N", 0.0, 0.8333, 0.2388], ["N", 1.0, 0.3333, 0.2388], ["H", 0.3333, 1.0, 0.2609], ["H", 0.1667, 0.1667, 0.2609], ["H", 0.3333, 0.5, 0.2609], ["H", 0.5, 0.8333, 0.2609], ["H", 0.6667, 0.6667, 0.2609], ["H", 0.6667, 0.1667, 0.2609], ["H", 0.8333, 0.5, 0.2609], ["H", 0.0, 0.8333, 0.2609], ["H", 1.0, 0.3333, 0.2609], ["O", 0.4144, 0.9403, 0.8982], ["Sc", 0.373, 0.5565, 0.874], ["Sc", 0.043, 0.7588, 0.7062], ["O", 0.0176, 0.994, 0.9608], ["O", 0.5136, 0.4338, 0.6499], ["O", 0.1725, 0.8308, 0.9588], ["O", 0.624, 0.4238, 0.9068], ["O", 0.3957, 0.346, 0.9271], ["O", 0.9449, 0.4608, 0.8602], ["O", 0.4313, 0.6771, 0.6463], ["O", 0.5057, 0.5405, 0.961], ["O", 0.6649, 0.8899, 0.6438], ["Sc", 0.9434, 0.3531, 0.6747], ["O", 0.495, 0.0214, 0.6451], ["Sc", 0.4925, 0.5332, 0.693], ["O", 0.7488, 0.1806, 0.7937], ["O", 0.7098, 0.5577, 0.7662], ["Sc", 0.8079, 0.2732, 0.8326], ["O", 0.4936, 0.9602, 0.9595], ["Sc", 0.5096, 0.748, 0.7669], ["B", 0.5664, 0.758, 0.6545], ["O", 0.8776, 0.6604, 0.6475], ["O", 0.4516, 0.8064, 0.8067], ["Sc", 0.7617, 0.7352, 0.7457], ["O", 0.0627, 0.2836, 0.6961], ["Sc", 0.4898, 0.1192, 0.8665], ["O", 0.6476, 0.8598, 0.963], ["B", 0.0515, 0.4399, 0.8523], ["Sc", 0.6603, 0.0732, 0.6718], ["B", 0.7705, 0.2681, 0.9481], ["O", 0.1831, 0.1292, 0.801], ["Sc", 0.2571, 0.6263, 0.813], ["Sc", 0.8025, 0.434, 0.8917], ["O", 0.0734, 0.2062, 0.9078], ["O", 0.5122, 0.3511, 0.7967], ["B", 0.0472, 0.941, 0.7628], ["Sc", 0.9867, 0.9242, 0.8793], ["O", 0.1399, 0.011, 0.6875], ["O", 0.4929, 0.9854, 0.6995], ["O", 0.0239, 0.5002, 0.9606], ["O", 0.3766, 0.2158, 0.7279], ["Sc", 0.1854, 0.2156, 0.7259], ["O", 0.0011, 0.998, 0.6468], ["O", 0.7354, 0.1014, 0.7392], ["O", 0.0273, 0.6757, 0.744], ["O", 0.63, 0.7112, 0.6731], ["O", 0.1138, 0.5133, 0.9156], ["O", 0.6882, 0.2661, 0.8659], ["B", 0.8723, 0.7422, 0.8388], ["O", 0.7715, 0.2536, 0.6999], ["O", 0.1906, 0.5404, 0.8523], ["O", 0.008, 0.3077, 0.8404], ["B", 0.5455, 0.916, 0.8245], ["O", 0.2771, 0.3774, 0.752], ["O", 0.4715, 0.2303, 0.6792], ["Sc", 0.3273, 0.9912, 0.9313], ["B", 0.1283, 0.2215, 0.8802], ["O", 0.4419, 0.1795, 0.9069], ["O", 0.9743, 0.7675, 0.8579], ["Sc", 0.1758, 0.1516, 0.9394], ["O", 0.8332, 0.1922, 0.6472], ["O", 0.8079, 0.6268, 0.8219], ["O", 0.2964, 0.3646, 0.6881], ["Sc", 0.8343, 0.8762, 0.6774], ["O", 0.2177, 0.4261, 0.8003], ["B", 0.0409, 0.5581, 0.9321], ["O", 0.2596, 0.8591, 0.7125], ["B", 0.2991, 0.4795, 0.7742], ["O", 0.9653, 0.6156, 0.9221], ["O", 0.1899, 0.8294, 0.6498], ["O", 0.8064, 0.7017, 0.9615], ["O", 0.8697, 0.7795, 0.7077], ["O", 0.3223, 0.1268, 0.9614], ["O", 0.8342, 0.1989, 0.9616], ["B", 0.1321, 0.0394, 0.6594], ["O", 0.8236, 0.3072, 0.9208], ["O", 0.1418, 0.974, 0.9124], ["Sc", 0.6762, 0.7294, 0.9327], ["B", 0.4439, 0.2276, 0.8117], ["Sc", 0.2157, 0.7625, 0.7611], ["B", 0.1728, 0.3372, 0.6766], ["B", 0.2488, 0.0641, 0.7897], ["O", 0.6761, 0.7663, 0.7968], ["O", 0.5692, 0.4189, 0.7108], ["O", 0.0682, 0.1126, 0.8609], ["O", 0.3849, 0.1065, 0.7945], ["O", 0.4512, 0.5455, 0.7823], ["O", 0.4251, 0.862, 0.7453], ["Sc", 0.9903, 0.8058, 0.9384], ["B", 0.7347, 0.9897, 0.7271], ["O", 0.2557, 0.1039, 0.6437], ["O", 0.1781, 0.9508, 0.7708], ["O", 0.6789, 0.934, 0.8299], ["O", 0.4898, 0.5601, 0.8442], ["O", 0.1241, 0.6809, 0.7982], ["Sc", 0.5968, 0.5556, 0.8121], ["B", 0.726, 0.8476, 0.8209], ["O", 0.7908, 0.3278, 0.7498], ["O", 0.6974, 0.8782, 0.7441], ["O", 0.5168, 0.0068, 0.8372], ["O", 0.9592, 0.572, 0.6868], ["B", 0.5496, 0.3341, 0.6576], ["B", 0.4701, 0.2821, 0.7065], ["Sc", 0.501, 0.4257, 0.7546], ["O", 0.541, 0.6184, 0.7315], ["O", 0.8456, 0.82, 0.91], ["B", 0.7924, 0.3013, 0.7797], ["O", 0.6801, 0.3005, 0.9607], ["O", 0.8265, 0.8424, 0.839], ["O", 0.2889, 0.6084, 0.7662], ["B", 0.4548, 0.4857, 0.9341], ["O", 0.6535, 0.323, 0.6452], ["O", 0.4257, 0.2195, 0.8406], ["B", 0.3993, 0.9034, 0.7199], ["Sc", 0.3315, 0.9899, 0.6724], ["Sc", 0.9105, 0.6138, 0.784], ["O", 0.1525, 0.3042, 0.9614], ["Sc", 0.172, 0.2659, 0.827], ["B", 0.7661, 0.2289, 0.7294], ["O", 0.8499, 0.4177, 0.7977], ["O", 0.4425, 0.7605, 0.8759], ["O", 0.1433, 0.3615, 0.6488], ["O", 0.7668, 0.9912, 0.6978], ["O", 0.9649, 0.495, 0.6423], ["B", 0.5665, 0.9017, 0.9476], ["B", 0.4682, 0.8532, 0.8961], ["B", 0.9326, 0.5825, 0.6584], ["Sc", 0.0217, 0.326, 0.9335], ["O", 0.9323, 0.8236, 0.7722], ["B", 0.4951, 0.3177, 0.9127], ["O", 0.2421, 0.338, 0.8706], ["O", 0.4841, 0.5836, 0.9135], ["O", 0.0503, 0.0402, 0.7452], ["O", 0.5638, 0.8662, 0.9192]]}, "definitions": "The barrier for holes is the channel's valence edge less the insulator's, and that for electrons is the insulator's conduction edge less the channel's. By our own rule, the glass's valence edge passes over one filled level for every 20 anions, which in oxides usually puts it 0.2 to 0.7 eV under the highest, and with nitrogen can put it further. Its conduction edge passes over up to as many empty levels that are spread over fewer than ten atoms.", "run_times": ["r²SCAN and HSE06 on the channel's crystal (4 atoms): 11 s on 16 vCPUs (Intel Xeon).", "melt, quench and vibrations of the glass with PET-MAD, 6 runs (120 atoms): 2,685 to 4,186 s each on 4 vCPUs (AMD EPYC).", "r²SCAN relaxation of the glass in the DFT code, 6 runs (120 atoms): 204 to 570 s each on 16 vCPUs (AMD EPYC, Intel Xeon).", "levels of the glass in the DFT code, once with HSE06 and twice with dielectric-dependent PBE0, 6 runs (120 atoms): 371 to 1,030 s each on 16 vCPUs (AMD EPYC, Intel Xeon).", "melt and quench of the insulator on the channel with PET-MAD, 10 runs (302 atoms): 877 to 1,706 s each on 16 vCPUs (AMD EPYC, Intel Xeon).", "r²SCAN relaxation of the stack in the DFT code, 10 runs (392 atoms): 403 to 826 s each on 16 vCPUs (AMD EPYC, Intel Xeon)."]}